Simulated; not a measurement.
{"formula": "SrPt2AlSi", "space_group": "I-4m2", "property": "optical response and colour of a metal", "method": {"name": "r²SCAN", "program": "dft", "known_error": "In our tests on 21 metals, its reflectance near 633 nm missed the measured one by 4 percentage points in the median, but by 19 to 28 in copper, TiN and AuAl₂, and in an earlier test by 38 in VN."}, "notes": ["The spectrum is that of independent particles, without local fields or spin–orbit coupling. The free electrons' damping isn't calculated, but taken as 0.1 eV. The transitions between bands are smeared by 0.1 eV, and their lifetimes, which would smooth peaks and dips, are left out.", "A reflectance is a flat surface's at normal incidence, and the colour is that of its mirror reflection in daylight. They and ε are means over polarisations. The film is free-standing and has that mean ε, and the sunlight is AM1.5G. The sphere is far smaller than the wavelength, and a value for a range is a mean over photon energy.", "The lowest plasmon is taken as the first energy at which ε₁ rises through zero with an ε₂ under 2, or under 5 if that zero is sharp. The strongest peak of energy loss can lie far higher. Over 8 eV ε₁ often grazes zero, so the plasmon can be many eV wide, and another zero could have counted. Its energy hasn't been tested against measurement."], "values": {"unscreened_plasma_energy_of_free_electrons_eV": 5.66, "least_unscreened_plasma_energy_over_polarisations_eV": 3.36, "polarisation_of_plasmon_and_onset": "across c", "lowest_plasmon_eV": 15.27, "interband_onset_eV": null, "reflectance_percent": {"450 nm": 59, "550 nm": 64, "633 nm": 73, "650 nm": 73}, "permittivity_at_633_nm": {"ε1": -15, "ε2": 15}, "interband_ε2": {"0.5 eV": 56, "0.75 eV": 41, "1 eV": 24, "1.25 eV": 22, "1.5 eV": 28, "2 eV": 13, "3 eV": 5.7, "5 eV": 4.3}, "plasmonic_quality_−ε1/ε2_at_633_nm": 1.0, "colour_CIELAB": {"L*": 85, "a*": 3, "b*": 6, "C*": 7}, "sunlight_absorbed_by_an_opaque_piece_percent": 31, "daylight_through_a_10_nm_film_percent": 33, "width_of_hyperbolic_range_eV": 0.0, "absorption_of_a_small_sphere_in_water_um2_per_um3": {"400 to 700 nm": 27, "700 to 1350 nm": 4.1}, "mean_interband_ε2_from_800_to_2500_nm": 32}, "structure": {"cell": {"a": 4.234, "c": 10.773}, "sites": [["Sr", "2a", 0, 0, 0], ["Pt", "4e", 0, 0, 0.3684], ["Al", "2c", 0, 0.5, 0.25], ["Si", "2d", 0, 0.5, 0.75]], "relaxed_in": "r²SCAN", "starting_structure": "a calculated one from the Alexandria database"}, "ground_state": {"method": "r²SCAN", "program": "dft", "energy_above_hull_meV_per_atom": 111, "magnetic_order": "none"}, "notes_on_the_results": {"notes": ["The free electrons' plasma energy is 5.66 eV (6.5 across c and 3.4 along c). The plasmon is given for light polarised across c, where the crystal conducts best. That polarisation's ε₁ first rises through zero at 5.02 eV, but with an ε₂ of 4.6 that is too damped to count as a plasmon. With such a loss a zero counts only if its width is under a fifth of its energy, and this one's width is more than that energy. The lowest zero that is sharp, or has little loss, is the plasmon at 15.27 eV.", "Up to 8 eV, the mean ε₂ of the transitions between bands has a local peak of 28 at 1.5 eV. For light polarised across c, the ε₂ of the transitions between bands is already over 1 at 0.3 eV, the lowest energy that is looked at, so no onset is given. A clear window, in which it stays under 1 just above the plasmon, is looked for only where the plasmon lies under 5 eV.", "At 633 nm, depending on the polarisation, it reflects 71% across c and 75% along c, a contrast of 4 points.", "The absorption of a small sphere of it in water has no strong, clear peak between 0.5 and 5 eV, but rises to 71 μm² per μm³ by 5 eV. The sphere's plasmon needs ε₁ near −3.5 and a small ε₂.", "From 0.91 eV to 1.50 eV, ε₁ is negative for one polarisation and positive for another, and that is the widest of several such stretches. But to count as hyperbolic it has to be larger in size than ε₂ in both, and no such range is 0.05 eV wide. Within that stretch it comes nearest at 1.20 eV, where ε is −26 + 16i across c and 13 + 37i along c."]}, "run_times": {"this_property": ["r²SCAN single point with independent-particle optics (5 atoms, 600 k-points, 73 bands, k·p interpolation between the k-points): 71 s on 4 vCPUs (Intel Xeon)."]}}